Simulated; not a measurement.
{"material": "Two layers of GaSe-type Ga₂SeTe (Se–Ga–Ga–Te from the bottom), parallel", "series": ["One layer on GaSe-type Ga₂SeTe (Se–Ga–Ga–Te from the bottom), parallel, on a common lattice: the upper layer changes", "GaSe-type Ga₂SeTe (Se–Ga–Ga–Te from the bottom) on one layer, parallel, on a common lattice: the lower layer changes"], "method": "Plane-wave PAW DFT in VASP, with static nuclei and a dipole correction, for a free-standing stack. It's relaxed in r²SCAN+rVV10 at 480 eV and 12×12 k-points, and again in each of rev-vdW-DF2, optB86b-vdW and LDA, on that method's own lattice. The lattice is the lone layer's. HSE06-D3(BJ) gives single points on the r²SCAN+rVV10 structures, at 350 eV and 6×6 k-points. Levels are generalised Kohn–Sham ones, on the mesh and the lines of symmetry, or for HSE06 on its mesh and at the main method's edges and valleys. Spin–orbit coupling is left out unless it's named, and starts with spin were tried in r²SCAN+rVV10. Each layer's type of structure is assumed, and it may never have been made in that form. The whole upper layer is shifted along the cell's long diagonal, and at each shift only its mean place in the plane is held. Each stacking keeps its symmetry, which in the hollows is threefold. Barriers and stresses are read from a Fourier series through those energies and slopes. Real bilayers switch by moving their walls, so the barrier gives no coercive field. The FFT grids are set by hand, so that compared runs share them, and VASP warns wherever one is under its accurate size.", "definitions": "In the eclipsed stacking the facing anions lie over each other, and the hollow ones are a third and two thirds of the cell's long diagonal from it. A stacking's letters are its planes' sites from the bottom, with capitals for the anions and a space between layers. Two layers are parallel if the sites run the same way from the first plane of each to its second. The binding energy is against the layers alone on the same lattice, per area of one interface, and a spacing is between the facing planes of atoms. The potential's step is the electrostatic potential in the vacuum above less that below, and so is positive where the dipole points up. An electron's vacuum level is that much higher below than above. The polarisation is the dipole per area, which is ε₀ times the step. The moved electrons are those that cross the middle of a gap as the layers are put together.", "known_errors": ["Against measurements, r²SCAN+rVV10's mean absolute error, as a share of their mean, is 16% for the steps of BN's and four dichalcogenides' parallel stacks of 2 to 6 layers (chiefly Wang et al., arXiv:2108.07659, and Cao et al., arXiv:2407.20303; 14 values, mostly too low; 18% in changes between like cases, with 13 of 16 the right way; mark met); 2.8% for a BN bilayer's steps up to 1.7 GPa (arXiv:2609.30491; 5 values, mostly too high; 13% in changes between like cases, with 10 of 10 the right way; mark met); 6% for the splittings at K between the layers of WSe₂ (2 values; 36% in changes between like cases, with 1 of 1 the right way; mark met); 7% for bilayers' shear modes (10 values, mostly too low; 29% in changes between like cases, with 4 of 4 the right way; mark met); 6% for their breathing modes (7 values, mostly too low; 48% in changes between like cases, with 5 of 5 the right way; mark met); 51% for a shear wall's width in WS₂ (Weston et al., arXiv:1911.12664, who don't define it; 1 value, too high; mark missed); 0.3% for hexagonal layers' lattice constants, against their bulk crystals' (11 values, mostly too high; 2.2% in changes between like cases, with 53 of 53 the right way; mark met); 1.6% for the distances between layers' middles, against their bulk crystals' (13 values, mostly too high; 3.4% in changes between like cases, with 67 of 67 the right way; mark met). The marks are our own, and were set beforehand.", "Barriers and binding energies weren't checked against measurements. In an early sample of these bilayers, the bridge's energy differs from the RPA's by 6% (40 cases, and 30% at worst) in r²SCAN+rVV10, and by 77% (40 cases, mostly above, and 124% at worst) in HSE06-D3(BJ). Neither the RPA nor HSE06-D3(BJ) has its own spacings, on which that energy depends steeply.", "The LDA has no long-range dispersion. Its binding energies in an early sample of bilayers differ from r²SCAN+rVV10's by 34% (144 cases, mostly below, and 50% at worst).", "In an early sample, Quantum ESPRESSO differs from VASP by 7% (47 cases, mostly below, and at worst −9.9 against +1.9 mV) in the step, and 11% (56 cases, mostly below, and 18% at worst) in the bridge's energy. Each such percentage is the sum of the differences' sizes over the sum of the values'. A later case can differ by more than the sample's worst.", "A Janus layer's own step differs between the codes through Quantum ESPRESSO's potentials, which were made for PBE. In one MoSSe layer its step is 11% under VASP's with PseudoDojo's and 5% over with SG15's, while harder potentials move VASP's by under 2%.", "Band edges and gaps weren't checked against measurements. These methods' gaps, HSE06's included, are usually under a free layer's quasiparticle gap."], "layers_from_the_bottom": [{"layer": "GaSe-type Ga₂SeTe (Se–Ga–Ga–Te from the bottom)", "structure": "of GaSe's type", "r²SCAN+rVV10": {"own_lattice_constant_A": 3.914, "strain_percent": 0.0, "size_of_its_own_step_V": 0.357}}], "symmetry": "The two hollow stackings aren't related by symmetry, so they can differ in energy, and their dipoles needn't be opposite.", "lattice_constant_A": {"r²SCAN+rVV10": 3.914, "rev-vdW-DF2": 3.945, "optB86b-vdW": 3.935, "LDA": 3.865}, "binding_energy_in_the_lower_hollow_meV_per_A2": {"r²SCAN+rVV10": 14.99, "LDA": 10.01}, "stackings": {"first hollow": {"sites": "AbbA BccB", "spacing_A": {"r²SCAN+rVV10": 3.4, "rev-vdW-DF2": 3.28, "optB86b-vdW": 3.279, "LDA": 3.15}, "potential's_step_mV": {"r²SCAN+rVV10": 655.9, "rev-vdW-DF2": 631.4, "optB86b-vdW": 623.9, "LDA": 540.5, "HSE06-D3(BJ)": 636.0}, "upward_force_left_on_the_upper_layer_eV_per_A_per_cell": {"HSE06-D3(BJ)": -0.101}, "electrons_moved_up_1e12_per_cm2": {"r²SCAN+rVV10": [2.03]}, "shear_mode_of_rigid_layers_per_cm": {"r²SCAN+rVV10": 12.9, "optB86b-vdW": 13.7, "LDA": 14.9}, "breathing_mode_of_rigid_layers_per_cm": {"r²SCAN+rVV10": 22.6, "rev-vdW-DF2": 23.0, "optB86b-vdW": 23.2, "LDA": 23.8}, "gap_eV": {"r²SCAN+rVV10": 1.369, "rev-vdW-DF2": 0.855, "rev-vdW-DF2 with spin–orbit coupling": 0.575, "optB86b-vdW": 0.893, "LDA": 0.949, "HSE06": 1.732}, "valence_and_conduction_edges_against_the_vacuum_above_eV": {"r²SCAN+rVV10": [-5.065, -3.696], "rev-vdW-DF2": [-5.03, -4.176], "rev-vdW-DF2 with spin–orbit coupling": [-4.726, -4.151], "optB86b-vdW": [-4.974, -4.081], "LDA": [-4.992, -4.043], "HSE06": [-5.28, -3.549]}, "their_places": {"r²SCAN+rVV10": ["Γ, with 100% and 0% on the layers from the bottom", "Γ, with 18% and 82% on the layers from the bottom"], "rev-vdW-DF2 with spin–orbit coupling": ["Γ, with 100% and 0% on the layers from the bottom", "Γ, with 24% and 76% on the layers from the bottom"], "HSE06": ["Γ, with 100% and 0% on the layers from the bottom", "Γ, with 19% and 81% on the layers from the bottom"]}}, "second hollow": {"sites": "AbbA CaaC", "energy_over_the_first_hollow_meV_per_cell": {"r²SCAN+rVV10": 4.52, "LDA": 8.2, "HSE06-D3(BJ)": 8.45}, "spacing_A": {"r²SCAN+rVV10": 3.449, "rev-vdW-DF2": 3.333, "optB86b-vdW": 3.328, "LDA": 3.211}, "potential's_step_mV": {"r²SCAN+rVV10": 702.3, "rev-vdW-DF2": 693.5, "optB86b-vdW": 685.0, "LDA": 616.4, "HSE06-D3(BJ)": 677.9}, "upward_force_left_on_the_upper_layer_eV_per_A_per_cell": {"HSE06-D3(BJ)": -0.103}, "electrons_moved_up_1e12_per_cm2": {"r²SCAN+rVV10": [0.43]}, "shear_mode_of_rigid_layers_per_cm": {"r²SCAN+rVV10": 11.7, "optB86b-vdW": 12.2, "LDA": 13.0}, "breathing_mode_of_rigid_layers_per_cm": {"r²SCAN+rVV10": 22.3, "rev-vdW-DF2": 22.9, "optB86b-vdW": 23.1, "LDA": 23.6}, "gap_eV": {"r²SCAN+rVV10": 1.33, "rev-vdW-DF2": 0.805, "rev-vdW-DF2 with spin–orbit coupling": 0.525, "optB86b-vdW": 0.845, "LDA": 0.884, "HSE06": 1.696}, "valence_and_conduction_edges_against_the_vacuum_above_eV": {"r²SCAN+rVV10": [-5.019, -3.689], "rev-vdW-DF2": [-4.969, -4.163], "rev-vdW-DF2 with spin–orbit coupling": [-4.664, -4.139], "optB86b-vdW": [-4.913, -4.068], "LDA": [-4.916, -4.032], "HSE06": [-5.241, -3.545]}, "their_places": {"r²SCAN+rVV10": ["Γ, with 100% and 0% on the layers from the bottom", "Γ, with 18% and 82% on the layers from the bottom"], "rev-vdW-DF2 with spin–orbit coupling": ["Γ, with 100% and 0% on the layers from the bottom", "Γ, with 25% and 75% on the layers from the bottom"], "HSE06": ["Γ, with 100% and 0% on the layers from the bottom", "Γ, with 19% and 81% on the layers from the bottom"]}}, "bridge": {"sites": "midway between the hollows", "energy_over_the_first_hollow_meV_per_cell": {"r²SCAN+rVV10": 17.96, "LDA": 22.31, "HSE06-D3(BJ)": 29.95}, "spacing_A": {"r²SCAN+rVV10": 3.548, "LDA": 3.334}, "potential's_step_mV": {"r²SCAN+rVV10": 688.2, "LDA": 593.2, "HSE06-D3(BJ)": 666.3}, "upward_force_left_on_the_upper_layer_eV_per_A_per_cell": {"HSE06-D3(BJ)": -0.097}}, "eclipsed": {"sites": "AbbA AbbA", "energy_over_the_first_hollow_meV_per_cell": {"r²SCAN+rVV10": 76.71, "LDA": 74.27, "HSE06-D3(BJ)": 130.49}, "spacing_A": {"r²SCAN+rVV10": 4.137, "rev-vdW-DF2": 4.027, "optB86b-vdW": 4.014, "LDA": 3.99}, "potential's_step_mV": {"r²SCAN+rVV10": 713.8, "rev-vdW-DF2": 716.0, "optB86b-vdW": 706.8, "LDA": 632.3, "HSE06-D3(BJ)": 691.7}, "upward_force_left_on_the_upper_layer_eV_per_A_per_cell": {"HSE06-D3(BJ)": -0.083}}}, "sliding_between_the_hollows": {"change_in_the_step_from_the_first_to_the_second_mV": {"r²SCAN+rVV10": 46.3, "rev-vdW-DF2": 62.0, "optB86b-vdW": 61.1, "LDA": 75.9, "HSE06-D3(BJ)": 41.9}, "half_the_change_in_polarisation_pC_per_m": {"r²SCAN+rVV10": 0.205, "rev-vdW-DF2": 0.275, "optB86b-vdW": 0.271, "LDA": 0.336, "HSE06-D3(BJ)": 0.185}, "methods_agree_on_that_change's_sign": "yes", "methods_agree_on_the_lower_hollow": "yes", "barrier_from_the_lower_hollow_meV_per_cell": {"r²SCAN+rVV10": 17.99, "LDA": 22.43}, "barrier_from_the_lower_hollow_meV_per_A2": {"r²SCAN+rVV10": 1.356, "LDA": 1.734}, "barrier_from_the_higher_hollow_meV_per_cell": {"r²SCAN+rVV10": 13.48, "LDA": 14.24}, "largest_shear_stress_out_of_the_lower_hollow_MPa": {"r²SCAN+rVV10": 291.0, "LDA": 382.0}}, "r²SCAN+rVV10_along_the_long_diagonal": {"shift_from_the_eclipsed_stacking_A": [0.0, 1.13, 2.26, 2.825, 3.39, 3.955, 4.52, 5.65], "energy_meV_per_cell": [76.71, 48.86, 0.0, 9.82, 17.96, 12.46, 4.52, 49.26], "spacing_A": [4.137, 3.821, 3.4, 3.477, 3.548, 3.511, 3.449, 3.827], "potential's_step_mV": [713.8, 699.6, 655.9, 670.1, 688.2, 698.9, 702.3, 706.9]}, "r²SCAN+rVV10_structure_in_the_first_hollow": {"cell_A": [[3.39, -1.9572, 0.0], [3.39, 1.9572, 0.0], [0.0, 0.0, 27.0]], "fractional_positions": {"Se": "0.0000 0.0000 0.2575; 0.3333 0.3333 0.5630", "Ga": "0.3333 0.3333 0.2978; 0.3333 0.3333 0.3878; 0.6667 0.6667 0.6034; 0.6667 0.6667 0.6933", "Te": "0.0000 0.0000 0.4371; 0.3333 0.3333 0.7426"}}, "run_times": ["r²SCAN+rVV10 relaxation in VASP, 3 runs (4 atoms): 151 to 810 s each on 8 vCPUs (AMD EPYC).", "r²SCAN+rVV10 relaxation in VASP, 3 runs (8 atoms): 650 to 933 s each on 16 vCPUs (AMD EPYC).", "r²SCAN+rVV10 relaxation in VASP, 6 runs (8 atoms): 563 to 1,051 s each on 32 vCPUs (AMD EPYC, Intel Xeon).", "r²SCAN+rVV10 single point and bands in VASP, 2 runs (8 atoms): 270 to 276 s each on 32 vCPUs (AMD EPYC).", "r²SCAN+rVV10 single points in VASP, 2 runs (8 atoms): 984 to 1,336 s each on 16 vCPUs (AMD EPYC, Intel Xeon).", "rev-vdW-DF2 relaxation in VASP, 5 runs (4 to 8 atoms): 83 to 534 s each on 8 vCPUs (AMD EPYC, Intel Xeon).", "rev-vdW-DF2 relaxation in VASP, 5 runs (8 atoms): 250 to 703 s each on 16 vCPUs (AMD EPYC).", "rev-vdW-DF2 single point and bands in VASP, 2 runs (8 atoms): 125 to 179 s each on 16 vCPUs (AMD EPYC).", "rev-vdW-DF2 single point and bands with spin–orbit coupling in VASP, 2 runs (8 atoms): 668 to 749 s each on 32 vCPUs (AMD EPYC).", "rev-vdW-DF2 single points in VASP, 2 runs (8 atoms): 908 to 1,190 s each on 8 vCPUs (AMD EPYC).", "optB86b-vdW relaxation in VASP, 5 runs (4 to 8 atoms): 72 to 346 s each on 8 vCPUs (AMD EPYC, Intel Xeon).", "optB86b-vdW relaxation in VASP, 5 runs (8 atoms): 337 to 839 s each on 16 vCPUs (AMD EPYC).", "optB86b-vdW single point and bands in VASP, 2 runs (8 atoms): 170 to 175 s each on 16 vCPUs (AMD EPYC).", "optB86b-vdW single points in VASP, 2 runs (8 atoms): 674 to 800 s each on 8 vCPUs (AMD EPYC, Intel Xeon).", "LDA relaxation in VASP, 5 runs (4 to 8 atoms): 62 to 292 s each on 8 vCPUs (AMD EPYC, Intel Xeon).", "LDA relaxation in VASP, 5 runs (8 atoms): 345 to 689 s each on 16 vCPUs (AMD EPYC).", "LDA single point and bands in VASP, 2 runs (8 atoms): 223 to 319 s each on 16 vCPUs (AMD EPYC).", "LDA single points in VASP, 2 runs (8 atoms): 407 to 572 s each on 8 vCPUs (AMD EPYC, Intel Xeon).", "HSE06-D3(BJ) single point in VASP, 4 runs (8 atoms): 549 to 700 s each on 32 vCPUs (AMD EPYC, Intel Xeon).", "r²SCAN+rVV10 single points with spin in VASP, 2 runs (8 atoms): 843 to 861 s each on 16 vCPUs (AMD EPYC, Intel Xeon).", "r²SCAN+rVV10 single points of the layers, together and alone, in VASP, 2 runs (8 atoms): 432 to 434 s each on 16 vCPUs (AMD EPYC)."]}